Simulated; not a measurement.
{"formula": "AuOF", "space_group": "R-3", "property": "band gap under pressure", "method": {"name": "r²SCAN, from cells of slightly less and more volume with the shape and atoms relaxed, at 0 K", "program": "dft", "known_error": "In our tests of r²SCAN on nine mostly stiff crystals without moments, the gap's dE/d ln V was on average 1.0 eV from the measured one and its dE/dP 7 meV per GPa, though a soft crystal's error per GPa can be many times that."}, "notes": ["The slopes leave out spin–orbit coupling, which can change them.", "The remaining notes are on the crystal's structure and ground state.", "In our tests on compounds of Rh, Ir, Pd, Pt or Au with oxygen or a halogen, the gap in r²SCAN was typically 30 to 50% narrower than HSE06's, which may itself be too wide."], "structure": {"cell": {"a": 13.35, "c": 6.239}, "sites": [["Au", "18f", 0.0537, 0.4658, 0.1795], ["O", "18f", 0.0054, 0.5837, 0.1201], ["F", "18f", 0.0725, 0.2136, 0.7899]], "relaxed_in": "r²SCAN", "starting_structure": "a guess, made by putting other elements into another crystal's structure, and relaxing or resizing it with learned potentials"}, "values": {"gap_slope_with_pressure_meV_per_GPa": 64.9, "gap_slope_with_log_volume_eV": -2.31, "least_direct_gap_slope_with_log_volume_eV": -1.84, "hydrostatic_bulk_modulus_GPa": 35.6}, "ground_state": {"method": "r²SCAN", "program": "dft", "energy_above_hull_meV_per_atom": 0, "band_gap_eV": 1.9, "band_gap_with_spin_orbit_eV": 1.87, "magnetic_order": "none"}, "notes_on_the_results": {"notes": ["With 2% less and more volume (steps of 0.02 in ln V), and the shape and atoms relaxed, the pressure changes by +0.74 and −0.68 GPa, which is a bulk modulus of 35.6 GPa. Each 1% of volume changes a by 0.12% and c by 0.77%.", "The r²SCAN gap changes by +46 meV when squeezed and by −47 meV when stretched, so dE/d ln V is −2.31 eV and dE/dP is 64.9 meV per GPa.", "The least direct gap changes by +35 meV when squeezed and by −39 meV when stretched, so its dE/d ln V is −1.84 eV and its dE/dP is 51.6 meV per GPa."]}, "run_times": {"this_property": ["r²SCAN relaxation in a fixed cell, 7 runs (18 atoms, 135 k-points): from 13 s (1 step) to 29 s (6 steps) on 16 vCPUs, summing to 2.4 min.", "r²SCAN single point with band energies, 2 runs (18 atoms, 32 k-points, bands at 31 k-points): 20 s each on 4 vCPUs (AMD EPYC).", "r²SCAN single point with band energies (18 atoms, 32 k-points, bands at 31 k-points): 11 s on 16 vCPUs (AMD EPYC).", "Together these used 44 vCPU-minutes."]}}